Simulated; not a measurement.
{"formula": "SrCa", "space_group": "P4/nmm", "property": "relaxed structure and formation energy", "method": {"name": "r²SCAN", "program": "dft", "known_error": "On alloys and other crystals with few anions or none in our tests, it missed measured formation enthalpies by 0.05 eV per atom and volumes by 1.5% on average. Its competing phases and elements may have used any of our builds. Put on one zero, their energies agreed within 0.13 meV per atom in nine of ten, but about one magnetic run in fifty ended in another state."}, "notes": ["A learned potential took the relaxation's first steps, and DFT finished it. No distortion of lower symmetry was looked for, except any that an order of spins or orbitals brings, so the crystal may be unstable against one.", "The hull is built from a list of measured and predicted phases of these elements, in the same method. Most of those were relaxed by a learned potential and then loosely by DFT, which in a few left the potential's cell as it was.", "The states at the Fermi level are averaged over about 0.1 eV.", "The formation energy is relative to fcc Sr (ferromagnetic in r²SCAN, unlike the real metal; the moments lower that metal by about 8 meV per Sr atom) and fcc Ca."], "caution": "Some of these results are doubtful; see the notes after them.", "values": {"formation_energy_eV_per_atom": 0.015, "energy_above_hull_meV_per_atom": 23, "cohesive_energy_eV_per_atom": 1.92, "band_gap_eV": 0.0, "states_at_fermi_level_per_eV_per_atom": 0.88, "unenhanced_sommerfeld_coefficient_mJ_per_K2_per_mol_of_atoms": 2.07, "density_g_per_cm3": 2.13, "volume_Å3_per_atom": 49.71, "magnetic_order": "ferromagnetic", "kind_of_order_is_decided_in_this_method": false, "net_moment_μB_per_formula_unit": 0.34, "dimensions_of_bonding": 3, "is_polar": false, "nearest_neighbours_Å": {"Ca–Ca": 3.88, "Sr–Ca": 4.1}, "neighbours": {"Sr": "4 Ca at 4.10 Å and 8 Sr (4 at 4.18 and 4 at 4.33 Å) [cuboctahedron]", "Ca": "8 Ca (4 at 3.88 and 4 at 4.18 Å) and 4 Sr at 4.10 Å [cuboctahedron]"}, "lowest_mixture_of_other_formulas": [{"formula": "Sr2Ca", "space_group": "P-3m1", "share_of_atoms": 0.75, "formation_energy_eV_per_atom": -0.01, "structure_is_from": "our own calculations"}, {"formula": "Ca", "share_of_atoms": 0.25}], "energy_above_that_mixture_meV_per_atom": 23}, "structure": {"origin_choice": 2, "cell": {"a": 4.183, "c": 11.364}, "sites": [["Sr", "2c", 0.25, 0.25, 0.1394], ["Ca", "2c", 0.25, 0.25, 0.6106]], "relaxed_in": "r²SCAN", "before_relaxation": {"source": "a calculated one from the Alexandria database", "space_group": "P4/nmm", "origin_choice": 2, "cell": {"a": 4.13, "c": 11.277}, "sites": [["Sr", "2c", 0.25, 0.25, 0.1385], ["Ca", "2c", 0.25, 0.25, 0.6111]]}}, "notes_on_the_results": {"notes": ["Another structure of this formula, one built by analogy in space group Cm, lies 14 meV per atom above the crystal.", "The magnetic order is undecided, since the lowest states are too close to rank with confidence. DFT often gives a metal weak moments that the real one lacks, so this one's may not be real."]}, "run_times": {"relaxation_and_ground_state": ["The learned potential PET-MAD, first guess at the structure, which DFT may not use (4 atoms): 11 s on 4 vCPUs (AMD EPYC).", "r²SCAN single point, 10 runs: from 6 s (4 atoms, 216 k-points, light settings) to 21 s (8 atoms, 98 k-points, spin-polarised, light settings) on 4 vCPUs (AMD EPYC), summing to 2.3 min.", "r²SCAN single point (8 atoms, 108 k-points, spin-polarised, light settings): 24 s on 16 vCPUs (AMD EPYC).", "r²SCAN relaxation (4 atoms, 196 k-points, 6 steps): 17 s on 4 vCPUs (AMD EPYC).", "r²SCAN relaxation, 2 runs (4 atoms, 1,024 k-points): 14 s (5 steps) and 43 s (spin-polarised, 6 steps) on 16 vCPUs (AMD EPYC).", "r²SCAN single point with band energies (4 atoms, 1,024 k-points, bands at 121 k-points, spin-polarised): 26 s on 16 vCPUs (AMD EPYC).", "Together these used 40 vCPU-minutes."]}}